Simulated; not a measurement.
{"series": "on α-cristobalite SiO₂(101) with 4.9 single silanols per nm²: first CuL₂ binds at O–H and loses L as HL; and in this step HCOOH replaces the grafted group's L with O₂CH, releasing HL", "what_changes": "the ligand L", "about": "These values are gathered from the members' own records, and the series may have further members that aren't given here. A pair of members is compared in the methods that have both. The methods disagree on it if two put it in opposite orders, each by more than any stated margin, and it's otherwise too close to tell if one is within that margin. Signs are counted likewise. A percentage is null where the mean size is within the margin. Agreement between methods doesn't show that they're right.", "quantities": [{"quantity": "the barrier from the lowest earlier minimum on the surface to the saddle, in eV", "methods_and_checks": ["Plane-wave PAW DFT on slabs in the DFT code, with no zero-point terms. A learned potential proposed the structures, r²SCAN+rVV10 converged them, and any other method is a single point on those. This sort of step missed our check against measurements. Against 4 measured apparent activation energies, of silanes with silica's OH and of water with Al–CH₃, with zero-point terms added, r²SCAN+rVV10 was off by 0.27 eV on average (31% of their mean size), and too low in 2. On the same structures the error was 0.26 eV (30%) in HSE06-D3(BJ), 0.28 eV (33%) in rev-vdW-DF2, 0.48 eV (56%) in RPBE. Of 5 differences over 0.3 eV between those cases, r²SCAN+rVV10 had the right sign in 3, and was off by 0.45 eV (55%) on average. One reference was measured in supercritical CO₂, and one is our slope through two measured rates. No barrier of a metal precursor, or on a nitride, was checked. As a rough test of energies, one molecule's ligand exchanges in r²SCAN+rVV10 released this share of a whole cycle's measured heat, which includes the film's condensation: 72% for Al₂O₃. RPBE has no dispersion term, so can put a state that dispersion binds, as it does a large adsorbed molecule, far too high. The methods' agreement is therefore also counted without it."], "members": [{"member": "acac", "note": "Its own record lists a doubt.", "r²SCAN+rVV10": 1.13, "HSE06-D3(BJ)": 1.08, "rev-vdW-DF2": 1.11, "RPBE": 1.25, "ωB97M-V": 1.09}, {"member": "dmap", "note": "Its own record lists a doubt.", "r²SCAN+rVV10": 0.13, "HSE06-D3(BJ)": 0.17, "rev-vdW-DF2": 0.15, "RPBE": 0.16, "ωB97M-V": 0.1}, {"member": "hfac", "note": "Its own record lists a doubt. Its saddle is very loose, or another motion's.", "r²SCAN+rVV10": 1.17, "HSE06-D3(BJ)": 1.09, "rev-vdW-DF2": 1.08, "RPBE": 1.05, "ωB97M-V": 1.08}], "agreement": {"margin": 0.03, "all methods but RPBE": {"on_each_member's_sign": {"agree": 3, "disagree": 0}, "on_each_pair's_order": {"agree": 2, "disagree": 0, "too_close_to_tell": 1}}, "all methods": {"on_each_member's_sign": {"agree": 3, "disagree": 0}, "on_each_pair's_order": {"agree": 2, "disagree": 1}}, "HSE06-D3(BJ) against r²SCAN+rVV10": {"on_each_member's_sign": {"agree": 3, "disagree": 0}, "on_each_pair's_order": {"agree": 2, "disagree": 0, "too_close_to_tell": 1}, "mean_difference": -0.03, "mean_absolute_difference_as_percent_of_the_mean_size": 7.0, "mean_absolute_difference_in_changes_between_members_as_percent_of_their_mean_size": 11.5}, "rev-vdW-DF2 against r²SCAN+rVV10": {"on_each_member's_sign": {"agree": 3, "disagree": 0}, "on_each_pair's_order": {"agree": 2, "disagree": 0, "too_close_to_tell": 1}, "mean_difference": -0.03, "mean_absolute_difference_as_percent_of_the_mean_size": 5.3, "mean_absolute_difference_in_changes_between_members_as_percent_of_their_mean_size": 10.6}, "ωB97M-V against r²SCAN+rVV10": {"on_each_member's_sign": {"agree": 3, "disagree": 0}, "on_each_pair's_order": {"agree": 2, "disagree": 0, "too_close_to_tell": 1}, "mean_difference": -0.0533, "mean_absolute_difference_as_percent_of_the_mean_size": 6.6, "mean_absolute_difference_in_changes_between_members_as_percent_of_their_mean_size": 5.8}, "RPBE against r²SCAN+rVV10": {"on_each_member's_sign": {"agree": 3, "disagree": 0}, "on_each_pair's_order": {"agree": 2, "disagree": 1}, "mean_difference": 0.01, "mean_absolute_difference_as_percent_of_the_mean_size": 11.1, "mean_absolute_difference_in_changes_between_members_as_percent_of_their_mean_size": 23.1}}}, {"quantity": "the largest rise on the whole way from the reactants to the products, any desorption included, in eV", "methods_and_checks": ["Plane-wave PAW DFT on slabs in the DFT code, with no zero-point terms. A learned potential proposed the structures, r²SCAN+rVV10 converged them, and any other method is a single point on those. This sort of step missed our check against measurements. Against 4 measured apparent activation energies, of silanes with silica's OH and of water with Al–CH₃, with zero-point terms added, r²SCAN+rVV10 was off by 0.27 eV on average (31% of their mean size), and too low in 2. On the same structures the error was 0.26 eV (30%) in HSE06-D3(BJ), 0.28 eV (33%) in rev-vdW-DF2, 0.48 eV (56%) in RPBE. Of 5 differences over 0.3 eV between those cases, r²SCAN+rVV10 had the right sign in 3, and was off by 0.45 eV (55%) on average. One reference was measured in supercritical CO₂, and one is our slope through two measured rates. No barrier of a metal precursor, or on a nitride, was checked. As a rough test of energies, one molecule's ligand exchanges in r²SCAN+rVV10 released this share of a whole cycle's measured heat, which includes the film's condensation: 72% for Al₂O₃. RPBE has no dispersion term, so can put a state that dispersion binds, as it does a large adsorbed molecule, far too high. The methods' agreement is therefore also counted without it."], "members": [{"member": "acac", "note": "Its own record lists a doubt.", "r²SCAN+rVV10": 2.11, "HSE06-D3(BJ)": 1.99, "rev-vdW-DF2": 1.82, "RPBE": 1.25, "ωB97M-V": 2.09}, {"member": "dmap", "note": "Its value was withheld."}, {"member": "hfac", "note": "Its own record lists a doubt.", "r²SCAN+rVV10": 2.19, "HSE06-D3(BJ)": 1.96, "rev-vdW-DF2": 1.81, "RPBE": 1.07, "ωB97M-V": 2.08}], "agreement": {"margin": 0.03, "all methods but RPBE": {"on_each_member's_sign": {"agree": 2, "disagree": 0}, "on_each_pair's_order": {"agree": 0, "disagree": 0, "too_close_to_tell": 1}}, "all methods": {"on_each_member's_sign": {"agree": 2, "disagree": 0}, "on_each_pair's_order": {"agree": 0, "disagree": 1}}, "HSE06-D3(BJ) against r²SCAN+rVV10": {"on_each_member's_sign": {"agree": 2, "disagree": 0}, "on_each_pair's_order": {"agree": 0, "disagree": 0, "too_close_to_tell": 1}, "mean_difference": -0.175, "mean_absolute_difference_as_percent_of_the_mean_size": 8.1, "mean_absolute_difference_in_changes_between_members_as_percent_of_their_mean_size": 137.5}, "rev-vdW-DF2 against r²SCAN+rVV10": {"on_each_member's_sign": {"agree": 2, "disagree": 0}, "on_each_pair's_order": {"agree": 0, "disagree": 0, "too_close_to_tell": 1}, "mean_difference": -0.335, "mean_absolute_difference_as_percent_of_the_mean_size": 15.6, "mean_absolute_difference_in_changes_between_members_as_percent_of_their_mean_size": 112.5}, "ωB97M-V against r²SCAN+rVV10": {"on_each_member's_sign": {"agree": 2, "disagree": 0}, "on_each_pair's_order": {"agree": 0, "disagree": 0, "too_close_to_tell": 1}, "mean_difference": -0.065, "mean_absolute_difference_as_percent_of_the_mean_size": 3.0, "mean_absolute_difference_in_changes_between_members_as_percent_of_their_mean_size": 112.5}, "RPBE against r²SCAN+rVV10": {"on_each_member's_sign": {"agree": 2, "disagree": 0}, "on_each_pair's_order": {"agree": 0, "disagree": 1}, "mean_difference": -0.99, "mean_absolute_difference_as_percent_of_the_mean_size": 46.0, "mean_absolute_difference_in_changes_between_members_as_percent_of_their_mean_size": 325.0}}}, {"quantity": "the saddle's energy from the gas, in eV", "methods_and_checks": ["Plane-wave PAW DFT on slabs in the DFT code, with no zero-point terms. A learned potential proposed the structures, r²SCAN+rVV10 converged them, and any other method is a single point on those. This sort of step missed our check against measurements. Against 4 measured apparent activation energies, of silanes with silica's OH and of water with Al–CH₃, with zero-point terms added, r²SCAN+rVV10 was off by 0.27 eV on average (31% of their mean size), and too low in 2. On the same structures the error was 0.26 eV (30%) in HSE06-D3(BJ), 0.28 eV (33%) in rev-vdW-DF2, 0.48 eV (56%) in RPBE. Of 5 differences over 0.3 eV between those cases, r²SCAN+rVV10 had the right sign in 3, and was off by 0.45 eV (55%) on average. One reference was measured in supercritical CO₂, and one is our slope through two measured rates. No barrier of a metal precursor, or on a nitride, was checked. As a rough test of energies, one molecule's ligand exchanges in r²SCAN+rVV10 released this share of a whole cycle's measured heat, which includes the film's condensation: 72% for Al₂O₃. RPBE has no dispersion term, so can put a state that dispersion binds, as it does a large adsorbed molecule, far too high. The methods' agreement is therefore also counted without it."], "members": [{"member": "acac", "note": "Its own record lists a doubt.", "r²SCAN+rVV10": 0.02, "HSE06-D3(BJ)": 0.1, "rev-vdW-DF2": 0.22, "RPBE": 1.03, "ωB97M-V": 0.07}, {"member": "dmap", "note": "Its own record lists a doubt.", "r²SCAN+rVV10": -0.78, "HSE06-D3(BJ)": -0.72, "rev-vdW-DF2": -0.68, "RPBE": -0.19, "ωB97M-V": -0.73}, {"member": "hfac", "note": "Its own record lists a doubt. Its saddle is very loose, or another motion's.", "r²SCAN+rVV10": -0.12, "HSE06-D3(BJ)": -0.07, "rev-vdW-DF2": 0.09, "RPBE": 0.93, "ωB97M-V": -0.12}], "agreement": {"margin": 0.03, "all methods but RPBE": {"on_each_member's_sign": {"agree": 1, "disagree": 1, "too_close_to_tell": 1}, "on_each_pair's_order": {"agree": 3, "disagree": 0}}, "all methods": {"on_each_member's_sign": {"agree": 1, "disagree": 1, "too_close_to_tell": 1}, "on_each_pair's_order": {"agree": 3, "disagree": 0}}, "HSE06-D3(BJ) against r²SCAN+rVV10": {"on_each_member's_sign": {"agree": 2, "disagree": 0, "too_close_to_tell": 1}, "on_each_pair's_order": {"agree": 3, "disagree": 0}, "mean_difference": 0.0633, "mean_absolute_difference_as_percent_of_the_mean_size": 20.7, "mean_absolute_difference_in_changes_between_members_as_percent_of_their_mean_size": 3.8}, "rev-vdW-DF2 against r²SCAN+rVV10": {"on_each_member's_sign": {"agree": 1, "disagree": 1, "too_close_to_tell": 1}, "on_each_pair's_order": {"agree": 3, "disagree": 0}, "mean_difference": 0.17, "mean_absolute_difference_as_percent_of_the_mean_size": 55.4, "mean_absolute_difference_in_changes_between_members_as_percent_of_their_mean_size": 13.8}, "ωB97M-V against r²SCAN+rVV10": {"on_each_member's_sign": {"agree": 2, "disagree": 0, "too_close_to_tell": 1}, "on_each_pair's_order": {"agree": 3, "disagree": 0}, "mean_difference": 0.0333, "mean_absolute_difference_as_percent_of_the_mean_size": 10.9, "mean_absolute_difference_in_changes_between_members_as_percent_of_their_mean_size": 6.3}, "RPBE against r²SCAN+rVV10": {"on_each_member's_sign": {"agree": 1, "disagree": 1, "too_close_to_tell": 1}, "on_each_pair's_order": {"agree": 3, "disagree": 0}, "mean_difference": 0.883, "mean_absolute_difference_as_percent_of_the_mean_size": 288.0, "mean_absolute_difference_in_changes_between_members_as_percent_of_their_mean_size": 57.5}}}, {"quantity": "the adsorption energy, in eV", "methods_and_checks": ["Plane-wave PAW DFT on slabs in the DFT code, with no zero-point terms. A learned potential proposed the structures, r²SCAN+rVV10 converged them, and any other method is a single point on those. This sort of step missed our check against measurements. Against 4 measured apparent activation energies, of silanes with silica's OH and of water with Al–CH₃, with zero-point terms added, r²SCAN+rVV10 was off by 0.27 eV on average (31% of their mean size), and too low in 2. On the same structures the error was 0.26 eV (30%) in HSE06-D3(BJ), 0.28 eV (33%) in rev-vdW-DF2, 0.48 eV (56%) in RPBE. Of 5 differences over 0.3 eV between those cases, r²SCAN+rVV10 had the right sign in 3, and was off by 0.45 eV (55%) on average. One reference was measured in supercritical CO₂, and one is our slope through two measured rates. No barrier of a metal precursor, or on a nitride, was checked. As a rough test of energies, one molecule's ligand exchanges in r²SCAN+rVV10 released this share of a whole cycle's measured heat, which includes the film's condensation: 72% for Al₂O₃. RPBE has no dispersion term, so can put a state that dispersion binds, as it does a large adsorbed molecule, far too high. The methods' agreement is therefore also counted without it."], "members": [{"member": "acac", "note": "Its own record lists a doubt.", "r²SCAN+rVV10": -1.11, "HSE06-D3(BJ)": -0.98, "rev-vdW-DF2": -0.88, "RPBE": -0.22, "ωB97M-V": -1.01}, {"member": "dmap", "note": "Its own record lists a doubt.", "r²SCAN+rVV10": -0.91, "HSE06-D3(BJ)": -0.89, "rev-vdW-DF2": -0.83, "RPBE": -0.35, "ωB97M-V": -0.83}, {"member": "hfac", "note": "Its own record lists a doubt.", "r²SCAN+rVV10": -1.29, "HSE06-D3(BJ)": -1.15, "rev-vdW-DF2": -0.99, "RPBE": -0.13, "ωB97M-V": -1.2}], "agreement": {"margin": 0.03, "all methods but RPBE": {"on_each_member's_sign": {"agree": 3, "disagree": 0}, "on_each_pair's_order": {"agree": 3, "disagree": 0}}, "all methods": {"on_each_member's_sign": {"agree": 3, "disagree": 0}, "on_each_pair's_order": {"agree": 0, "disagree": 3}}, "HSE06-D3(BJ) against r²SCAN+rVV10": {"on_each_member's_sign": {"agree": 3, "disagree": 0}, "on_each_pair's_order": {"agree": 3, "disagree": 0}, "mean_difference": 0.0967, "mean_absolute_difference_as_percent_of_the_mean_size": 8.8, "mean_absolute_difference_in_changes_between_members_as_percent_of_their_mean_size": 31.6}, "rev-vdW-DF2 against r²SCAN+rVV10": {"on_each_member's_sign": {"agree": 3, "disagree": 0}, "on_each_pair's_order": {"agree": 3, "disagree": 0}, "mean_difference": 0.203, "mean_absolute_difference_as_percent_of_the_mean_size": 18.4, "mean_absolute_difference_in_changes_between_members_as_percent_of_their_mean_size": 57.9}, "ωB97M-V against r²SCAN+rVV10": {"on_each_member's_sign": {"agree": 3, "disagree": 0}, "on_each_pair's_order": {"agree": 3, "disagree": 0}, "mean_difference": 0.09, "mean_absolute_difference_as_percent_of_the_mean_size": 8.2, "mean_absolute_difference_in_changes_between_members_as_percent_of_their_mean_size": 5.3}, "RPBE against r²SCAN+rVV10": {"on_each_member's_sign": {"agree": 3, "disagree": 0}, "on_each_pair's_order": {"agree": 0, "disagree": 3}, "mean_difference": 0.87, "mean_absolute_difference_as_percent_of_the_mean_size": 78.9, "mean_absolute_difference_in_changes_between_members_as_percent_of_their_mean_size": 157.9}}}, {"quantity": "the reaction energy, in eV", "methods_and_checks": ["Plane-wave PAW DFT on slabs in the DFT code, with no zero-point terms. A learned potential proposed the structures, r²SCAN+rVV10 converged them, and any other method is a single point on those. This sort of step missed our check against measurements. Against 4 measured apparent activation energies, of silanes with silica's OH and of water with Al–CH₃, with zero-point terms added, r²SCAN+rVV10 was off by 0.27 eV on average (31% of their mean size), and too low in 2. On the same structures the error was 0.26 eV (30%) in HSE06-D3(BJ), 0.28 eV (33%) in rev-vdW-DF2, 0.48 eV (56%) in RPBE. Of 5 differences over 0.3 eV between those cases, r²SCAN+rVV10 had the right sign in 3, and was off by 0.45 eV (55%) on average. One reference was measured in supercritical CO₂, and one is our slope through two measured rates. No barrier of a metal precursor, or on a nitride, was checked. As a rough test of energies, one molecule's ligand exchanges in r²SCAN+rVV10 released this share of a whole cycle's measured heat, which includes the film's condensation: 72% for Al₂O₃. RPBE has no dispersion term, so can put a state that dispersion binds, as it does a large adsorbed molecule, far too high. The methods' agreement is therefore also counted without it."], "members": [{"member": "acac", "note": "Its own record lists a doubt.", "r²SCAN+rVV10": 0.52, "HSE06-D3(BJ)": 0.56, "rev-vdW-DF2": 0.57, "RPBE": 0.29, "ωB97M-V": 0.53}, {"member": "dmap", "note": "Its own record lists a doubt.", "r²SCAN+rVV10": 0.86, "HSE06-D3(BJ)": 0.8, "rev-vdW-DF2": 0.8, "RPBE": 0.15, "ωB97M-V": 0.91}, {"member": "hfac", "note": "Its own record lists a doubt.", "r²SCAN+rVV10": 0.46, "HSE06-D3(BJ)": 0.43, "rev-vdW-DF2": 0.46, "RPBE": 0.15, "ωB97M-V": 0.44}], "agreement": {"margin": 0.03, "all methods but RPBE": {"on_each_member's_sign": {"agree": 3, "disagree": 0}, "on_each_pair's_order": {"agree": 3, "disagree": 0}}, "all methods": {"on_each_member's_sign": {"agree": 3, "disagree": 0}, "on_each_pair's_order": {"agree": 1, "disagree": 1, "too_close_to_tell": 1}}, "HSE06-D3(BJ) against r²SCAN+rVV10": {"on_each_member's_sign": {"agree": 3, "disagree": 0}, "on_each_pair's_order": {"agree": 3, "disagree": 0}, "mean_difference": -0.0167, "mean_absolute_difference_as_percent_of_the_mean_size": 7.1, "mean_absolute_difference_in_changes_between_members_as_percent_of_their_mean_size": 25.0}, "rev-vdW-DF2 against r²SCAN+rVV10": {"on_each_member's_sign": {"agree": 3, "disagree": 0}, "on_each_pair's_order": {"agree": 3, "disagree": 0}, "mean_difference": -0.00333, "mean_absolute_difference_as_percent_of_the_mean_size": 6.0, "mean_absolute_difference_in_changes_between_members_as_percent_of_their_mean_size": 27.5}, "ωB97M-V against r²SCAN+rVV10": {"on_each_member's_sign": {"agree": 3, "disagree": 0}, "on_each_pair's_order": {"agree": 3, "disagree": 0}, "mean_difference": 0.0133, "mean_absolute_difference_as_percent_of_the_mean_size": 4.3, "mean_absolute_difference_in_changes_between_members_as_percent_of_their_mean_size": 17.5}, "RPBE against r²SCAN+rVV10": {"on_each_member's_sign": {"agree": 3, "disagree": 0}, "on_each_pair's_order": {"agree": 1, "disagree": 1, "too_close_to_tell": 1}, "mean_difference": -0.417, "mean_absolute_difference_as_percent_of_the_mean_size": 67.9, "mean_absolute_difference_in_changes_between_members_as_percent_of_their_mean_size": 120.0}}}]}